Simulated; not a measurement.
{"formula": "Tl2U2Se5", "space_group": "Cmce", "property": "Bader charges", "method": {"name": "r²SCAN+rVV10, with Bader's analysis of the density", "program": "our DFT code", "known_error": "In our tests on over 100 crystals, our DFT code's and VASP's mean charges of an element differed by 0.01 e in the median, and by about 0.3 e at most, in perchlorates, where our DFT code's match a calculation with all the electrons."}, "notes": ["A Bader charge is not an oxidation state: in a salt it's usually smaller, and in an alloy it also counts how the atoms share the space.", "Our own script averages the atoms' charges, and gives any maximum of the density on a bond between two like atoms of a non-metal or metalloid to those atoms.", "The values leave out spin–orbit coupling.", "The remaining notes are on the crystal's structure and ground state.", "A partly filled 5f shell has several states in r²SCAN, and a calculation can end in one that is up to 0.1 eV per atom above the lowest, with another gap and another ranking of the magnetic orders.", "The ground state's moments on uranium are the spins alone, without the orbital moments that spin–orbit coupling brings. The real moments on uranium, and their order, may be quite different, or they may vanish.", "r²SCAN puts the filled 5f levels of uranium too high and the empty ones too low, so the real gap may be much wider than r²SCAN's. The ground state leaves out spin–orbit coupling, which may narrow or close its gap.", "r²SCAN+rVV10 can choose the wrong magnetic order, or give one to a crystal that really has none."], "caution": "The crystal's structure or ground state is in some doubt; see the notes after the results.", "structure": {"cell": {"a": 15.915, "b": 7.923, "c": 7.924}, "sites": [["Tl", "8d", 0.2023, 0, 0], ["U", "8f", 0, 0.1598, 0.3401], ["Se", "4a", 0, 0, 0], ["Se", "16g", 0.1143, 0.1464, 0.646]], "relaxed_in": "r²SCAN+rVV10", "starting_structure": "a calculated one from the Open Quantum Materials Database"}, "values": {"mean_charges_e": {"Tl": 0.58, "U": 1.92, "Se": -1.0}, "mean_basin_volumes_Å3": {"Tl": 31.1, "U": 20.1, "Se": 29.5}}, "ground_state": {"method": "r²SCAN+rVV10", "program": "our DFT code", "energy_above_hull_meV_per_atom": 9, "magnetic_order": "ferromagnetic", "kind_of_order_is_decided_in_this_method": false}, "notes_on_the_results": {"notes": ["The remaining notes are on the crystal's structure and ground state.", "The magnetic order is undecided, since the states that were compared may fill their orbitals differently."]}, "run_times": {"this_property": ["Our DFT code, r²SCAN+rVV10 single point with Bader charges (18 atoms, 200 k-points, spin-polarised): 3.4 min on 16 vCPUs (Intel Xeon)."]}}